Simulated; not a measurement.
{"material": "amorphous HfO₂ on InGaP₂", "family": "amorphous insulators on silicon, germanium and other cubic channels", "design": {"channel": "InGaP2", "host": "Hf", "guest": "Hf", "share": 0.3, "nitrogen": 0}, "what": "one periodic stack of amorphous HfO₂ and InGaP₂(001), with two interfaces", "formula": "Ga24Hf42In24O96P40", "method": "A stack is periodic, with two abrupt interfaces on InGaP₂(001), and has no native oxide, interlayer, hydrogen or fixed charge. Both of the channel's faces end in Ga and In. The insulator has just enough extra anions to take the electrons of the faces' cut bonds. The channel is an unstrained, ordered cell of eight atoms, and not a random alloy. The insulator was melted and quenched between the faces by the learned potential PET-MAD, with every mass set to 25 u, under restraints that keep the channel whole, its back bonds free of anions, the anions apart and the film unpolarised. Then r²SCAN relaxed it for up to about eight steps at one k-point, with the channel's inner planes held, and lined up the two sides by the potentials at their atoms. The insulator's edges are medians over 6 cells of the glass alone, which PET-MAD quenched and r²SCAN relaxed. They are from PBE0 with 1/ε∞ of exact exchange, in one snapshot of PET-MAD's zero-point and 300 K vibrations. The channel's edges are HSE06's at r²SCAN's lattice, with the valence edge raised as spin–orbit coupling raises r²SCAN's. The code is our DFT code, but for the channel's lattice and spin–orbit shift and the glass's ε∞, which are VASP's.", "check_against_measurements": {"summary": "This method failed its check, against internal photoemission from one group on 12 channels and photoemission from seven groups on silicon. Between channels, a change in the insulator's conduction edge over the channel's valence edge was 0.68 eV off (root mean square), where 0.5 was allowed and predicting no change gives 0.70. A change of insulator was 0.69 eV off for electrons, against 0.64, and 0.87 for holes, against 0.92. Without silica, both were about twice as far off as predicting no change. Against internal photoemission, the conduction edges of insulators other than silica lay 0.5 eV too low on silicon, on average, and 0.5 eV too high on germanium. Barriers for holes were 0.7 eV too high on average, and Al₂O₃'s and HfO₂'s on silicon 0.9 to 2.3 eV too high. Nine of the alloy channels weren't compared, SiGe among them. The channel's gap, which the barrier for electrons subtracts, is unchecked, as are the density, the permittivity and the bonds.", "properties": {}}, "caveats": ["The potential feels no long-range field, and it sets where the ions near the interface end up, and so the interface's dipole. Melting eight pairs again in r²SCAN moved their mean barriers by up to 0.7 eV, and the standard errors leave that out.", "A stack has a gap if r²SCAN gives it over 0.3 eV at its one k-point. The others are averaged in, and the mean is unsound if they are the majority.", "By our own rule, a cell is partly crystallised if its cations' strongest Bragg peak is over half a perfect crystal's. Glassy ones have 0.15 to 0.4 of it, and some lie between.", "The hybrid's gaps of these glasses can miss those of real films by about 2 eV either way. Silica's is 9.9 eV against a measured 8.9 (Afanas'ev and Stesmans, 2000)."], "this_stack": {"electron_barrier_ev": 2.151, "hole_barrier_ev": 2.338, "r2scan_gap_at_one_k_point_ev": 1.988}, "mean_of_all_stacks": {"electron_barrier_ev": 2.104, "hole_barrier_ev": 2.387, "percent_with_a_gap": 100.0}, "partly_crystallised": false, "strongest_bragg_peak_of_the_cations": 0.283, "mean_atom_of_the_channel_faces": {"bonds_to_insulator_anions": 2.25, "bonds_to_insulator_cations": 0.062, "bonds_along_the_face": 0.0, "share_with_under_four_bonds": 0.0}, "largest_force_left_ev_angstrom": 0.113, "quench_ps": 13.8, "structure_from_learned_potential": {"lattice_angstrom": [[11.355, 0.0, 0.0], [0.0, 11.355, 0.0], [0.0, 0.0, 29.912]], "sites_fractional": [["Ga", 0.0001, 0.9975, 0.4728], ["In", 0.2538, 0.2179, 0.4932], ["Ga", 0.0081, 0.5024, 0.4666], ["In", 0.2423, 0.7255, 0.4746], ["Ga", 0.4786, 0.973, 0.4728], ["In", 0.7849, 0.279, 0.478], ["Ga", 0.4768, 0.4787, 0.4719], ["In", 0.7868, 0.7754, 0.4658], ["P", 0.1181, 0.353, 0.4305], ["P", 0.3777, 0.1202, 0.4313], ["P", 0.1163, 0.8679, 0.4287], ["P", 0.385, 0.6195, 0.425], ["P", 0.6126, 0.3647, 0.4291], ["P", 0.8833, 0.1261, 0.4277], ["P", 0.6121, 0.8657, 0.4276], ["P", 0.8965, 0.63, 0.4201], ["Ga", 0.9999, 0.249, 0.3798], ["In", 0.2478, 0.9991, 0.3807], ["Ga", 0.0056, 0.755, 0.3762], ["In", 0.2415, 0.4888, 0.3814], ["Ga", 0.4972, 0.2461, 0.381], ["In", 0.7461, 0.0011, 0.3806], ["Ga", 0.4989, 0.746, 0.3787], ["In", 0.7455, 0.4975, 0.3807], ["P", 0.1144, 0.125, 0.3322], ["P", 0.3856, 0.375, 0.3322], ["P", 0.1144, 0.625, 0.3322], ["P", 0.3856, 0.875, 0.3322], ["P", 0.6144, 0.125, 0.3322], ["P", 0.8856, 0.375, 0.3322], ["P", 0.6144, 0.625, 0.3322], ["P", 0.8856, 0.875, 0.3322], ["Ga", 0.0, 0.0, 0.2847], ["In", 0.25, 0.25, 0.2847], ["Ga", 0.0, 0.5, 0.2847], ["In", 0.25, 0.75, 0.2847], ["Ga", 0.5, 0.0, 0.2847], ["In", 0.75, 0.25, 0.2847], ["Ga", 0.5, 0.5, 0.2847], ["In", 0.75, 0.75, 0.2847], ["P", 0.1144, 0.375, 0.2373], ["P", 0.3856, 0.125, 0.2373], ["P", 0.1144, 0.875, 0.2373], ["P", 0.3856, 0.625, 0.2373], ["P", 0.6144, 0.375, 0.2373], ["P", 0.8856, 0.125, 0.2373], ["P", 0.6144, 0.875, 0.2373], ["P", 0.8856, 0.625, 0.2373], ["Ga", 0.0, 0.25, 0.1898], ["In", 0.25, 0.0, 0.1898], ["Ga", 0.0, 0.75, 0.1898], ["In", 0.25, 0.5, 0.1898], ["Ga", 0.5, 0.25, 0.1898], ["In", 0.75, 0.0, 0.1898], ["Ga", 0.5, 0.75, 0.1898], ["In", 0.75, 0.5, 0.1898], ["P", 0.1144, 0.125, 0.1424], ["P", 0.3856, 0.375, 0.1424], ["P", 0.1144, 0.625, 0.1424], ["P", 0.3856, 0.875, 0.1424], ["P", 0.6144, 0.125, 0.1424], ["P", 0.8856, 0.375, 0.1424], ["P", 0.6144, 0.625, 0.1424], ["P", 0.8856, 0.875, 0.1424], ["Ga", 0.0041, 0.9987, 0.095], ["In", 0.2489, 0.2488, 0.0935], ["Ga", 0.0017, 0.5026, 0.0942], ["In", 0.2516, 0.7437, 0.0926], ["Ga", 0.5009, 0.0012, 0.0961], ["In", 0.759, 0.2449, 0.094], ["Ga", 0.5031, 0.5033, 0.0951], ["In", 0.748, 0.7521, 0.0931], ["P", 0.129, 0.3894, 0.0439], ["P", 0.3852, 0.1167, 0.0472], ["P", 0.1128, 0.872, 0.0474], ["P", 0.3985, 0.6278, 0.0411], ["P", 0.6271, 0.3847, 0.0498], ["P", 0.9103, 0.1358, 0.046], ["P", 0.6288, 0.9004, 0.046], ["P", 0.8808, 0.6196, 0.0463], ["Ga", 0.0059, 0.2865, 0.9939], ["In", 0.2495, 0.9892, 0.9968], ["Ga", 0.9822, 0.7595, 0.0015], ["In", 0.3057, 0.4601, 0.995], ["Ga", 0.5238, 0.2406, 0.0119], ["In", 0.787, 0.0176, 0.9936], ["Ga", 0.4927, 0.7931, 0.0033], ["In", 0.7614, 0.4887, 0.9931], ["O", 0.7354, 0.5994, 0.939], ["Hf", 0.8304, 0.0244, 0.6362], ["O", 0.9933, 0.9469, 0.6633], ["O", 0.9436, 0.0109, 0.5824], ["O", 0.746, 0.8971, 0.603], ["O", 0.3766, 0.8034, 0.7206], ["Hf", 0.3879, 0.6506, 0.8477], ["Hf", 0.315, 0.2555, 0.6148], ["O", 0.7195, 0.1105, 0.7732], ["O", 0.3885, 0.8893, 0.9696], ["O", 0.869, 0.6816, 0.7471], ["O", 0.7767, 0.8961, 0.6929], ["O", 0.6563, 0.5578, 0.5969], ["O", 0.6787, 0.3404, 0.5349], ["Hf", 0.6767, 0.8218, 0.8223], ["O", 0.4334, 0.0219, 0.7295], ["Hf", 0.4842, 0.5583, 0.5872], ["O", 0.2945, 0.7564, 0.7988], ["O", 0.2812, 0.7265, 0.8904], ["O", 0.6347, 0.6657, 0.7963], ["O", 0.8235, 0.4152, 0.8867], ["Hf", 0.0316, 0.0966, 0.9062], ["Hf", 0.0268, 0.1623, 0.5648], ["O", 0.5265, 0.5948, 0.8781], ["O", 0.3025, 0.9515, 0.8841], ["O", 0.4198, 0.3213, 0.9724], ["O", 0.4572, 0.5112, 0.6535], ["O", 0.3084, 0.0962, 0.6599], ["O", 0.1538, 0.3097, 0.5459], ["O", 0.131, 0.576, 0.5027], ["O", 0.3364, 0.3426, 0.7742], ["O", 0.0891, 0.2691, 0.9404], ["O", 0.5953, 0.4329, 0.7311], ["O", 0.468, 0.1679, 0.8037], ["Hf", 0.1763, 0.866, 0.8436], ["O", 0.9758, 0.5092, 0.6505], ["Hf", 0.3716, 0.2013, 0.7397], ["O", 0.5533, 0.204, 0.7169], ["O", 0.6595, 0.8957, 0.8851], ["O", 0.0627, 0.6814, 0.9587], ["Hf", 0.0491, 0.3457, 0.6537], ["O", 0.3326, 0.6411, 0.5577], ["Hf", 0.2375, 0.4681, 0.5442], ["O", 0.8597, 0.4541, 0.4893], ["Hf", 0.7388, 0.7709, 0.9271], ["O", 0.0761, 0.5903, 0.7756], ["O", 0.4947, 0.2358, 0.6222], ["O", 0.1981, 0.9076, 0.6957], ["Hf", 0.792, 0.5312, 0.6446], ["O", 0.9258, 0.2416, 0.6192], ["O", 0.6555, 0.212, 0.8674], ["O", 0.0357, 0.735, 0.6989], ["O", 0.2001, 0.4152, 0.6252], ["O", 0.6248, 0.1862, 0.9647], ["Hf", 0.633, 0.2475, 0.8043], ["O", 0.7718, 0.1247, 0.6892], ["O", 0.5639, 0.0523, 0.514], ["Hf", 0.9343, 0.3785, 0.8366], ["Hf", 0.9284, 0.8626, 0.7323], ["Hf", 0.9864, 0.5638, 0.7173], ["O", 0.5557, 0.5482, 0.52], ["O", 0.6454, 0.4243, 0.8155], ["Hf", 0.3792, 0.9373, 0.6685], ["O", 0.1, 0.0889, 0.5088], ["O", 0.1265, 0.4342, 0.7113], ["Hf", 0.1131, 0.8044, 0.6419], ["Hf", 0.1281, 0.0807, 0.6898], ["O", 0.8572, 0.0975, 0.9363], ["Hf", 0.3362, 0.1132, 0.853], ["Hf", 0.7103, 0.5415, 0.7573], ["Hf", 0.7731, 0.2857, 0.588], ["O", 0.8371, 0.4721, 0.7131], ["O", 0.0394, 0.7713, 0.5844], ["O", 0.2725, 0.5185, 0.8407], ["Hf", 0.2091, 0.7376, 0.7373], ["O", 0.3752, 0.8624, 0.5049], ["Hf", 0.783, 0.2576, 0.9166], ["O", 0.7018, 0.3667, 0.6441], ["Hf", 0.1381, 0.6164, 0.9073], ["Hf", 0.935, 0.6962, 0.8137], ["Hf", 0.5469, 0.3512, 0.6764], ["Hf", 0.4172, 0.8895, 0.7776], ["Hf", 0.7374, 0.5208, 0.536], ["O", 0.682, 0.6359, 0.6888], ["O", 0.5621, 0.9182, 0.6722], ["O", 0.3817, 0.4125, 0.5789], ["O", 0.1166, 0.0305, 0.9564], ["Hf", 0.4701, 0.9062, 0.9065], ["O", 0.8405, 0.8509, 0.7964], ["O", 0.8537, 0.8416, 0.971], ["O", 0.8987, 0.8911, 0.5026], ["O", 0.8583, 0.3389, 0.9732], ["O", 0.8456, 0.4563, 0.5828], ["O", 0.2962, 0.5745, 0.7408], ["O", 0.2885, 0.9903, 0.8035], ["Hf", 0.8797, 0.8174, 0.5676], ["O", 0.3559, 0.1694, 0.5566], ["O", 0.7909, 0.694, 0.5293], ["O", 0.5139, 0.7372, 0.6068], ["O", 0.5976, 0.911, 0.7712], ["O", 0.9765, 0.0308, 0.7451], ["O", 0.0507, 0.4767, 0.8829], ["O", 0.3571, 0.3227, 0.6842], ["O", 0.8513, 0.5339, 0.8119], ["O", 0.1366, 0.1886, 0.6264], ["O", 0.5711, 0.7847, 0.9485], ["O", 0.3612, 0.2891, 0.8799], ["Hf", 0.6249, 0.0337, 0.7211], ["O", 0.2685, 0.859, 0.6151], ["O", 0.176, 0.1675, 0.8706], ["Hf", 0.6702, 0.7795, 0.6506], ["O", 0.7018, 0.1246, 0.599], ["O", 0.7883, 0.7065, 0.8646], ["Hf", 0.6879, 0.5251, 0.8708], ["O", 0.825, 0.7032, 0.6237], ["O", 0.0483, 0.9642, 0.8639], ["O", 0.4713, 0.0833, 0.8994], ["O", 0.3344, 0.4118, 0.493], ["O", 0.1062, 0.3447, 0.8199], ["O", 0.8864, 0.2251, 0.535], ["Hf", 0.5098, 0.2645, 0.9161], ["Hf", 0.8749, 0.171, 0.7419], ["Hf", 0.5271, 0.1079, 0.574], ["O", 0.4573, 0.9655, 0.599], ["O", 0.626, 0.3935, 0.9168], ["O", 0.2084, 0.1476, 0.7397], ["O", 0.0644, 0.7216, 0.8589], ["O", 0.0076, 0.2255, 0.7008], ["O", 0.2435, 0.4813, 0.9314], ["Hf", 0.2092, 0.4521, 0.7832], ["O", 0.9229, 0.2252, 0.8727], ["O", 0.8419, 0.2973, 0.7867], ["Hf", 0.3884, 0.8166, 0.5702], ["Hf", 0.2899, 0.5043, 0.6788], ["Hf", 0.1824, 0.3459, 0.8888], ["O", 0.4794, 0.8252, 0.8413], ["O", 0.0752, 0.8204, 0.7783], ["O", 0.2186, 0.664, 0.6657]]}, "structure_after_r2scan": {"lattice_angstrom": [[11.355, 0.0, 0.0], [0.0, 11.355, 0.0], [0.0, 0.0, 29.912]], "sites_fractional": [["Ga", 0.9975, 0.9951, 0.474], ["In", 0.248, 0.2173, 0.4933], ["Ga", 0.0008, 0.5032, 0.4666], ["In", 0.243, 0.7239, 0.4783], ["Ga", 0.4769, 0.975, 0.4738], ["In", 0.7811, 0.2769, 0.4791], ["Ga", 0.472, 0.4777, 0.4718], ["In", 0.7828, 0.7749, 0.4667], ["P", 0.114, 0.3526, 0.4315], ["P", 0.3764, 0.1215, 0.4319], ["P", 0.1162, 0.8649, 0.4306], ["P", 0.3817, 0.6214, 0.4256], ["P", 0.6101, 0.3632, 0.4296], ["P", 0.8826, 0.1258, 0.4285], ["P", 0.6093, 0.866, 0.4282], ["P", 0.8922, 0.6313, 0.42], ["Ga", 0.9987, 0.2477, 0.38], ["In", 0.2467, 0.9974, 0.3816], ["Ga", 0.0056, 0.7548, 0.3767], ["In", 0.2402, 0.488, 0.3821], ["Ga", 0.4961, 0.2454, 0.3809], ["In", 0.7455, 0.0001, 0.3811], ["Ga", 0.4975, 0.7455, 0.3788], ["In", 0.7433, 0.4954, 0.3809], ["P", 0.1144, 0.125, 0.3322], ["P", 0.3856, 0.375, 0.3322], ["P", 0.1144, 0.625, 0.3322], ["P", 0.3856, 0.875, 0.3322], ["P", 0.6144, 0.125, 0.3322], ["P", 0.8856, 0.375, 0.3322], ["P", 0.6144, 0.625, 0.3322], ["P", 0.8856, 0.875, 0.3322], ["Ga", 0.0, 0.0, 0.2847], ["In", 0.25, 0.25, 0.2847], ["Ga", 0.0, 0.5, 0.2847], ["In", 0.25, 0.75, 0.2847], ["Ga", 0.5, 0.0, 0.2847], ["In", 0.75, 0.25, 0.2847], ["Ga", 0.5, 0.5, 0.2847], ["In", 0.75, 0.75, 0.2847], ["P", 0.1144, 0.375, 0.2373], ["P", 0.3856, 0.125, 0.2373], ["P", 0.1144, 0.875, 0.2373], ["P", 0.3856, 0.625, 0.2373], ["P", 0.6144, 0.375, 0.2373], ["P", 0.8856, 0.125, 0.2373], ["P", 0.6144, 0.875, 0.2373], ["P", 0.8856, 0.625, 0.2373], ["Ga", 0.0, 0.25, 0.1898], ["In", 0.25, 0.0, 0.1898], ["Ga", 0.0, 0.75, 0.1898], ["In", 0.25, 0.5, 0.1898], ["Ga", 0.5, 0.25, 0.1898], ["In", 0.75, 0.0, 0.1898], ["Ga", 0.5, 0.75, 0.1898], ["In", 0.75, 0.5, 0.1898], ["P", 0.1144, 0.125, 0.1424], ["P", 0.3856, 0.375, 0.1424], ["P", 0.1144, 0.625, 0.1424], ["P", 0.3856, 0.875, 0.1424], ["P", 0.6144, 0.125, 0.1424], ["P", 0.8856, 0.375, 0.1424], ["P", 0.6144, 0.625, 0.1424], ["P", 0.8856, 0.875, 0.1424], ["Ga", 0.0019, 0.0005, 0.0946], ["In", 0.2477, 0.2498, 0.0937], ["Ga", 0.0009, 0.5033, 0.0941], ["In", 0.2503, 0.7442, 0.0924], ["Ga", 0.4997, 0.0009, 0.0963], ["In", 0.7589, 0.2448, 0.0945], ["Ga", 0.5011, 0.5041, 0.0953], ["In", 0.7471, 0.7526, 0.0933], ["P", 0.1256, 0.3882, 0.0438], ["P", 0.3804, 0.1139, 0.0478], ["P", 0.1078, 0.8704, 0.0476], ["P", 0.3957, 0.6265, 0.041], ["P", 0.6221, 0.3809, 0.051], ["P", 0.9061, 0.1351, 0.0452], ["P", 0.626, 0.9001, 0.0461], ["P", 0.876, 0.617, 0.0465], ["Ga", 0.0016, 0.2842, 0.9935], ["In", 0.2435, 0.9877, 0.9971], ["Ga", 0.9728, 0.761, 0.0024], ["In", 0.3021, 0.4571, 0.9953], ["Ga", 0.519, 0.2369, 0.0129], ["In", 0.7714, 0.0265, 0.9929], ["Ga", 0.4881, 0.793, 0.0039], ["In", 0.7532, 0.483, 0.9942], ["O", 0.7296, 0.6046, 0.9431], ["Hf", 0.8233, 0.0288, 0.6367], ["O", 0.9834, 0.9525, 0.6654], ["O", 0.9366, 0.0097, 0.5831], ["O", 0.739, 0.8987, 0.6054], ["O", 0.3662, 0.8031, 0.7215], ["Hf", 0.3783, 0.6484, 0.8486], ["Hf", 0.3047, 0.2621, 0.6142], ["O", 0.7012, 0.1243, 0.7729], ["O", 0.3845, 0.8899, 0.9704], ["O", 0.8619, 0.6872, 0.7475], ["O", 0.7653, 0.8956, 0.6954], ["O", 0.6463, 0.5494, 0.5971], ["O", 0.6729, 0.3377, 0.5355], ["Hf", 0.6686, 0.8199, 0.8228], ["O", 0.4226, 0.019, 0.7323], ["Hf", 0.4768, 0.5614, 0.5868], ["O", 0.2858, 0.7542, 0.7999], ["O", 0.2729, 0.7246, 0.8912], ["O", 0.6232, 0.6716, 0.7918], ["O", 0.8183, 0.419, 0.887], ["Hf", 0.0276, 0.0995, 0.9067], ["Hf", 0.0212, 0.1605, 0.5662], ["O", 0.5131, 0.5941, 0.8821], ["O", 0.2976, 0.9525, 0.8857], ["O", 0.4162, 0.318, 0.9734], ["O", 0.4506, 0.513, 0.6545], ["O", 0.3007, 0.1031, 0.6653], ["O", 0.1501, 0.3088, 0.5481], ["O", 0.1232, 0.5763, 0.5027], ["O", 0.3279, 0.3436, 0.7707], ["O", 0.0847, 0.2724, 0.9398], ["O", 0.6015, 0.3972, 0.7395], ["O", 0.4581, 0.1755, 0.8021], ["Hf", 0.1715, 0.8662, 0.8454], ["O", 0.9648, 0.5094, 0.6522], ["Hf", 0.3589, 0.1981, 0.7364], ["O", 0.5349, 0.1933, 0.7092], ["O", 0.6538, 0.8969, 0.8857], ["O", 0.0557, 0.6823, 0.9601], ["Hf", 0.0387, 0.3472, 0.6549], ["O", 0.3246, 0.6479, 0.5556], ["Hf", 0.2288, 0.4687, 0.5428], ["O", 0.8543, 0.4533, 0.4904], ["Hf", 0.7341, 0.7748, 0.9278], ["O", 0.0771, 0.5993, 0.7741], ["O", 0.4863, 0.2459, 0.6212], ["O", 0.188, 0.9106, 0.6971], ["Hf", 0.7811, 0.5315, 0.646], ["O", 0.9159, 0.2351, 0.6213], ["O", 0.6434, 0.2298, 0.8669], ["O", 0.0247, 0.7394, 0.6994], ["O", 0.1883, 0.4177, 0.6265], ["O", 0.6206, 0.1762, 0.9665], ["Hf", 0.6189, 0.2659, 0.8011], ["O", 0.7638, 0.1232, 0.6908], ["O", 0.5601, 0.0529, 0.5162], ["Hf", 0.9284, 0.3814, 0.837], ["Hf", 0.9182, 0.8657, 0.7338], ["Hf", 0.9769, 0.5674, 0.7183], ["O", 0.5488, 0.5463, 0.5206], ["O", 0.6429, 0.4414, 0.8204], ["Hf", 0.3681, 0.9398, 0.6707], ["O", 0.0957, 0.0871, 0.5107], ["O", 0.1166, 0.4349, 0.7122], ["Hf", 0.1043, 0.8082, 0.6432], ["Hf", 0.1161, 0.0831, 0.6928], ["O", 0.8531, 0.0993, 0.9362], ["Hf", 0.3327, 0.1144, 0.8528], ["Hf", 0.7046, 0.5361, 0.762], ["Hf", 0.7662, 0.2865, 0.5893], ["O", 0.8266, 0.4769, 0.7144], ["O", 0.0271, 0.7726, 0.5869], ["O", 0.2671, 0.5134, 0.8406], ["Hf", 0.1988, 0.736, 0.7386], ["O", 0.3746, 0.8665, 0.5065], ["Hf", 0.7799, 0.2584, 0.9157], ["O", 0.6954, 0.365, 0.6467], ["Hf", 0.1293, 0.6165, 0.9088], ["Hf", 0.9311, 0.6996, 0.814], ["Hf", 0.5392, 0.3512, 0.677], ["Hf", 0.4105, 0.886, 0.7786], ["Hf", 0.7305, 0.5187, 0.5362], ["O", 0.667, 0.6311, 0.6891], ["O", 0.5495, 0.9147, 0.6747], ["O", 0.3697, 0.4191, 0.5799], ["O", 0.1101, 0.0373, 0.9579], ["Hf", 0.4654, 0.9057, 0.9071], ["O", 0.8325, 0.8522, 0.7988], ["O", 0.8459, 0.8446, 0.972], ["O", 0.8933, 0.8904, 0.5037], ["O", 0.8535, 0.3369, 0.9731], ["O", 0.8378, 0.4554, 0.5842], ["O", 0.2916, 0.5743, 0.7406], ["O", 0.284, 0.9866, 0.8054], ["Hf", 0.8691, 0.8182, 0.5686], ["O", 0.3483, 0.172, 0.5571], ["O", 0.7815, 0.6933, 0.5303], ["O", 0.5103, 0.739, 0.6061], ["O", 0.5897, 0.9168, 0.7743], ["O", 0.9621, 0.0354, 0.7476], ["O", 0.045, 0.4771, 0.8832], ["O", 0.3471, 0.327, 0.6833], ["O", 0.86, 0.5345, 0.8072], ["O", 0.1289, 0.1896, 0.6283], ["O", 0.5671, 0.7861, 0.9493], ["O", 0.3597, 0.2894, 0.8809], ["Hf", 0.6149, 0.0337, 0.722], ["O", 0.2617, 0.8579, 0.6171], ["O", 0.1731, 0.1696, 0.8705], ["Hf", 0.6616, 0.7803, 0.6533], ["O", 0.6921, 0.1265, 0.6008], ["O", 0.7749, 0.6997, 0.8651], ["Hf", 0.6741, 0.5238, 0.8807], ["O", 0.811, 0.7017, 0.6246], ["O", 0.0446, 0.9643, 0.8659], ["O", 0.4685, 0.0833, 0.8991], ["O", 0.3294, 0.4117, 0.4932], ["O", 0.0986, 0.3469, 0.8194], ["O", 0.8818, 0.2256, 0.5368], ["Hf", 0.5065, 0.2603, 0.917], ["Hf", 0.8623, 0.176, 0.7433], ["Hf", 0.519, 0.1118, 0.5752], ["O", 0.4474, 0.9714, 0.6017], ["O", 0.6259, 0.3929, 0.9258], ["O", 0.1962, 0.1446, 0.7437], ["O", 0.0564, 0.7226, 0.8606], ["O", 0.9971, 0.2294, 0.703], ["O", 0.2381, 0.4821, 0.9319], ["Hf", 0.2023, 0.4513, 0.782], ["O", 0.9182, 0.2269, 0.8724], ["O", 0.8285, 0.3036, 0.7881], ["Hf", 0.3838, 0.8222, 0.5716], ["Hf", 0.2817, 0.5066, 0.6788], ["Hf", 0.1797, 0.3483, 0.8881], ["O", 0.4724, 0.8206, 0.843], ["O", 0.0654, 0.8235, 0.7797], ["O", 0.2059, 0.6652, 0.6671]]}, "definitions": "The barrier for holes is the channel's valence edge less the insulator's, and that for electrons is the insulator's conduction edge less the channel's. By our own rule, the glass's valence edge passes over one filled level for every 20 anions, which in oxides usually puts it 0.2 to 0.7 eV under the highest, and with nitrogen can put it further. Its conduction edge passes over up to as many empty levels that are spread over fewer than ten atoms.", "run_times": ["r²SCAN and HSE06 on the channel's crystal in our DFT code (8 atoms): 85 s on 16 vCPUs (Intel Xeon).", "melt, quench and vibrations of the glass with PET-MAD, 6 runs (99 atoms): 858 to 1,550 s each on 4 vCPUs (AMD EPYC, Intel Xeon).", "r²SCAN relaxation of the glass in our DFT code, 6 runs (99 atoms): 121 to 575 s each on 16 vCPUs (AMD EPYC, Intel Xeon).", "levels of the glass in our DFT code, once with HSE06 and twice with dielectric-dependent PBE0, 6 runs (99 atoms): 457 to 883 s each on 16 vCPUs (AMD EPYC, Intel Xeon).", "melt and quench of the insulator on the channel with PET-MAD, 10 runs (226 atoms): 941 to 1,281 s each on 16 vCPUs (AMD EPYC).", "r²SCAN relaxation of the stack in our DFT code, 10 runs (226 atoms): 225 to 646 s each on 16 vCPUs (AMD EPYC, Intel Xeon)."]}